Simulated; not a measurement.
{"formula": "Sr2Au4Zn3In", "space_group": "P-4m2", "property": "optical response and colour of a metal", "method": {"name": "r²SCAN", "program": "dft", "known_error": "In our tests on 21 metals, its reflectance near 633 nm missed the measured one by 4 percentage points in the median, but by 19 to 28 in copper, TiN and AuAl₂, and in an earlier test by 38 in VN."}, "notes": ["The spectrum is that of independent particles, without local fields or spin–orbit coupling. The free electrons' damping isn't calculated, but taken as 0.1 eV. The transitions between bands are smeared by 0.1 eV, and their lifetimes, which would smooth peaks and dips, are left out.", "A reflectance is a flat surface's at normal incidence, and the colour is that of its mirror reflection in daylight. They and ε are means over polarisations. The film is free-standing and has that mean ε, and the sunlight is AM1.5G. The sphere is far smaller than the wavelength, and a value for a range is a mean over photon energy.", "r²SCAN puts the filled d bands of Au too high, so any transitions from them begin too low, in a true metal by some tenths of an eV.", "The lowest plasmon is taken as the first energy at which ε₁ rises through zero with an ε₂ under 2, or under 5 if that zero is sharp. The strongest peak of energy loss can lie far higher. Over 8 eV ε₁ often grazes zero, so the plasmon can be many eV wide, and another zero could have counted. Its energy hasn't been tested against measurement."], "values": {"unscreened_plasma_energy_of_free_electrons_eV": 4.99, "least_unscreened_plasma_energy_over_polarisations_eV": 3.81, "polarisation_of_plasmon_and_onset": "across c", "lowest_plasmon_eV": 8.4, "interband_onset_eV": null, "reflectance_percent": {"450 nm": 71, "550 nm": 71, "633 nm": 71, "650 nm": 72}, "permittivity_at_633_nm": {"ε1": -14, "ε2": 15}, "interband_ε2": {"0.5 eV": 82, "0.75 eV": 64, "1 eV": 37, "1.25 eV": 32, "1.5 eV": 26, "2 eV": 14, "3 eV": 4.7, "5 eV": 5.3}, "plasmonic_quality_−ε1/ε2_at_633_nm": 0.94, "colour_CIELAB": {"L*": 88, "a*": 0, "b*": 0, "C*": 1}, "sunlight_absorbed_by_an_opaque_piece_percent": 26, "daylight_through_a_10_nm_film_percent": 29, "width_of_hyperbolic_range_eV": 0.0, "absorption_of_a_small_sphere_in_water_um2_per_um3": {"400 to 700 nm": 21, "700 to 1350 nm": 3.6}, "mean_interband_ε2_from_800_to_2500_nm": 45}, "structure": {"cell": {"a": 4.586, "c": 10.545}, "sites": [["Sr", "2g", 0, 0.5, 0.2368], ["Au", "1a", 0, 0, 0], ["Au", "1b", 0.5, 0.5, 0], ["Au", "2g", 0, 0.5, 0.6422], ["Zn", "1c", 0.5, 0.5, 0.5], ["Zn", "2g", 0, 0.5, 0.883], ["In", "1d", 0, 0, 0.5]], "relaxed_in": "r²SCAN", "starting_structure": "a calculated one from the Alexandria database"}, "ground_state": {"method": "r²SCAN", "program": "dft", "energy_above_hull_meV_per_atom": 12, "magnetic_order": "none"}, "notes_on_the_results": {"notes": ["The free electrons' plasma energy is 4.99 eV (5.5 across c and 3.8 along c). The plasmon is given for light polarised across c, where the crystal conducts best. That polarisation's ε₁ first rises through zero at 4.25 eV, but with an ε₂ of 2.9 that is too damped to count as a plasmon. With such a loss a zero counts only if its width is under a fifth of its energy, and this one's width is 1.33 eV. The lowest zero that is sharp, or has little loss, is the plasmon at 8.40 eV. By axis, the lowest plasmons are: none under 8 eV (a zero at 4.25 eV is too damped) across c and 3.95 eV along c.", "Up to 8 eV, the mean ε₂ of the transitions between bands has a local peak of 5.3 at 5.0 eV. For light polarised across c, the ε₂ of the transitions between bands is already over 1 at 0.3 eV, the lowest energy that is looked at, so no onset is given. A clear window, in which it stays under 1 just above the plasmon, is looked for only where the plasmon lies under 5 eV.", "Between 0.5 and 5 eV, a small sphere of it in water absorbs with its most prominent peak at 3.68 eV, where its cross-section for each volume is 141 μm² per μm³ and ε is −2.3 + 1.9i for the polarisation that absorbs most. The sphere's plasmon needs ε₁ near −3.5 and a small ε₂.", "From 4.88 eV to 5.17 eV, ε₁ is negative for one polarisation and positive for another, and that is the widest of several such stretches. But to count as hyperbolic it has to be larger in size than ε₂ in both, and no such range is 0.05 eV wide. Within that stretch it comes nearest at 5.04 eV, where ε is −0.44 + 5.0i across c and 0.55 + 5.9i along c."]}, "run_times": {"this_property": ["r²SCAN single point with independent-particle optics (10 atoms, 256 k-points, 128-point k-mesh for the optics, 149 bands, k·p interpolation between the k-points): 2.4 min on 4 vCPUs (AMD EPYC)."]}}